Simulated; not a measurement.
{"formula": "BaIrSi", "space_group": "Cmce", "property": "orbital make-up of the electronic states", "method": {"name": "r²SCAN, with Löwdin's projections of the states", "program": "our DFT code", "known_error": "In our tests on 61 crystals, our DFT code and VASP agreed within 0.05 eV on a centre and 1 point on a share nine times in ten, but another choice of orbitals often changes a share by 10 to 60% of itself, and typically moves a centre by 0.1 eV, or by 0.3 for an early metal's d and 0.7 for a metal's p."}, "notes": ["Our DFT code projects the states on free atoms' orbitals, made orthogonal by Löwdin's method, and our own script averages over energy, so counts and shares are approximate.", "A shell's centre is the mean energy of the middle 80% of its filled states, over all its element's atoms, and its marks are the means around their 10% and 90% points. Its count includes its share of the bonds, so a formally empty shell has one too.", "Energies are from the Fermi level, and states are counted down to −12 eV, or −17 for Ba 5p and Si 3p. A shell may have gaps between its marks, so its centre is a mean and needn't be a level. Weight in a distant band can pull a mark far out, and the centre too.", "Densities of states are of both spins, and are converged to about 5%, except beside narrow peaks and in dips. Those at the Fermi level are averaged over about 0.1 eV, so beside a steep edge they take in its tail.", "The rest of the states lies in shells that aren't named, such as most elements' outer s, or in no orbital, as between the atoms. Most metals' empty p shells aren't projected on, so their neighbours' counts and shares take in part of that weight.", "The empty d shell of Ba is projected on for the shares, and not for the counts.", "The d shell of Ba is wide enough to take in part of the neighbours' states, so its weight at the Fermi level can be too high.", "These states are calculated without spin–orbit coupling, which would split Ba 5p and Ir 5d."], "caution": "The crystal's structure or ground state is in some doubt; see the notes after the results.", "structure": {"cell": {"a": 10.29, "b": 7.849, "c": 7.834}, "sites": [["Ba", "8d", 0.1889, 0, 0], ["Ir", "8f", 0, 0.1284, 0.371], ["Si", "8f", 0, 0.1664, 0.6662]], "relaxed_in": "r²SCAN", "starting_structure": "a calculated one from the Alexandria database"}, "values": {"filled_shells": {"Ba 5p": {"electrons_per_atom": 6.0, "centre_eV": -13.76, "lower_mark_eV": -14.0, "upper_mark_eV": -13.4}, "Ir 5d": {"electrons_per_atom": 8.3, "centre_eV": -2.69, "lower_mark_eV": -5.0, "upper_mark_eV": -1.5}, "Si 3p": {"electrons_per_atom": 3.2, "centre_eV": -2.93, "lower_mark_eV": -5.5, "upper_mark_eV": -0.5}}, "states_at_the_fermi_level_per_eV_per_atom": 0.36, "mean_states_per_eV_per_atom_in_ranges_from_the_fermi_level": {"−1.5 to 0 eV": 0.42, "−0.3 to 0 eV": 0.39, "0 to 0.3 eV": 0.36, "0 to 1.5 eV": 0.48}, "shares_at_the_fermi_level_percent": {"Ba 5d": 30, "Si 3p": 29, "Ir 5d": 24, "the rest": 16}, "states_at_the_fermi_level_per_eV_per_atom_of_its_element": {"Ba 5d": 0.33, "Ir 5d": 0.25, "Si 3p": 0.32}}, "ground_state": {"method": "r²SCAN", "program": "our DFT code", "energy_above_hull_meV_per_atom": 0, "magnetic_order": "none"}, "notes_on_the_results": {"notes": ["Within 1.5 eV of the Fermi level the density of states, per eV and atom and averaged over about 0.1 eV, is highest (0.72) at +0.70 eV. It stays above half of that from +0.12 to +1.43 eV. Within 1.5 eV of the Fermi level it is lowest (0.32) at −1.05 eV.", "The remaining notes are on the crystal's structure and ground state.", "Learned potentials relaxed some other structures of this formula and put them higher, and DFT didn't calculate them, so one may still be lower."]}, "run_times": {"this_property": ["Our DFT code, r²SCAN single point with density of states, 2 runs (12 atoms, 180 k-points, 1,089-point k-mesh for the density of states): 32 to 34 s each on 16 vCPUs (AMD EPYC).", "Of these, the runs added for the analysis of the shells (methods run: r²SCAN) used 9.1 vCPU-minutes.", "Of these, the runs added for the analysis of the Fermi level (methods run: r²SCAN) used 8.5 vCPU-minutes.", "A calculation may also rest on runs that weren't added for it."]}}